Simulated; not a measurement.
{"formula": "MgZnSe2", "space_group": "R3m", "property": "vacancy", "of": {"defect": "Se vacancy", "site": ["Se", "3a", 0, 0, 0.6216], "charge": 0}, "method": {"name": "r²SCAN+rVV10 supercell, relaxed in a fixed cell", "program": "dft", "known_error": "In 25 pure metals the vacancy's energy was 0.3 eV from the measured one on average and up to 1.1 eV off, and five vacancies other than O's in compounds with a gap were 0.2 to 1.1 eV too low; no alloy or metallic compound was checked, and of magnetic compounds only two oxides, whose O vacancies were 0.3 and 0.9 eV too high."}, "notes": ["It is in a supercell of 64 atoms that repeats every 11.6 Å.", "In the compound the chemical potential of Se is at most its element's, and wherever it is lower, the vacancy costs less by as much.", "Only the neutral defect was calculated, though in a crystal with a gap a charged one may cost less.", "An element's sites are numbered in the order in which the structure lists them.", "The remaining notes are on the crystal's structure and ground state.", "The gap in r²SCAN+rVV10 is typically 20 to 30% too narrow, by our tests."], "caution": "The crystal's structure or ground state is in some doubt; see the notes after the results.", "values": {"formation_energy_with_its_atom_put_in_its_element_eV": 4.0, "the_same_with_no_atom_moved_eV": 4.69, "element_as": "trigonal Se (space group P3_121)", "change_of_net_moment_muB": 0.0}, "structure": {"cell": {"a": 4.084, "c": 20.106}, "sites": [["Mg", "3a", 0, 0, 0], ["Zn", "3a", 0, 0, 0.5001], ["Se", "3a", 0, 0, 0.1279], ["Se", "3a", 0, 0, 0.6216]], "relaxed_in": "r²SCAN+rVV10", "starting_structure": "a calculated one from the Alexandria database"}, "ground_state": {"method": "r²SCAN+rVV10", "program": "dft", "energy_above_hull_meV_per_atom": 32, "magnetic_order": "none"}, "notes_on_the_results": {"notes": ["Of the sites that DFT relaxed, the cheapest is Se2.", "Relaxing moves the nearest atoms: 1 Zn by 0.62 Å inwards; 3 Mg by 0.30 Å inwards. The distances that shorten by 0.4 Å or more, to under 3.6 Å, are 3 Mg–Zn from 4.10 to 3.32 Å.", "The crystal's gap in r²SCAN+rVV10 is 2.23 eV, and the vacancy leaves no level deep in it, and no free electrons or holes. Its filled levels lie up to about 0.2 eV above the valence band, so any electrons that it frees lie there or lower.", "A learned potential (PET-OMat) gave DFT its first guesses, and found no other low minimum by pushing the atoms around this vacancy. From the undistorted crystal, DFT reached the same energy. Also relaxed: Se1 from a pushed guess, 0.18 eV higher (its largest move is Zn's 0.68 Å and its shortest new contact is Zn–Zn at 2.76 Å); Se1 from its first guess, 0.41 eV higher (its largest move is Mg's 0.45 Å, its shortest new contact is Mg–Zn at 3.55 Å and its highest filled level lies about 0.5 eV above the valence band).", "The remaining notes are on the crystal's structure and ground state.", "Another structure of this formula, one from Alexandria in space group Pna2_1, lies 8 meV per atom below the crystal."]}, "run_times": {"this_property": ["The learned potential PET-OMat, relaxations of a supercell with a vacancy (63 atoms, 2 defect positions): 43 s on 16 vCPUs (AMD EPYC).", "r²SCAN+rVV10 relaxation in a fixed cell, 6 runs (4 k-points): from 17 s (63 atoms, 4 steps) to 26 s (63 atoms, 7 steps) on 16 vCPUs, summing to 2.2 min.", "r²SCAN+rVV10 single point, 11 runs (63 atoms): from 20 s (4 k-points, spin-polarised) to 42 s (3×3×3 k-mesh) on 16 vCPUs (AMD EPYC), summing to 5.0 min.", "r²SCAN+rVV10 single point, 4 runs: from 5 s (4 atoms, 64 k-points) to 25 s (63 atoms, 4 k-points) on 4 vCPUs (AMD EPYC), summing to 62 s.", "Together these used 2.2 vCPU-hours.", "Its runs, timed or not, include those on the perfect crystal, but not any shared ones behind its element's energy."]}}